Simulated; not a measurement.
{"formula": "NbRuSb", "space_group": "F-43m", "property": "core-level binding energy in X-ray photoemission", "of": {"line": "Sb 3d5/2"}, "method": {"name": "HSE06 without the valence electrons' spin–orbit coupling, with a core electron taken out of one atom in a supercell of 24 atoms, and the valence electrons relaxed (ΔSCF)", "program": "dft", "known_error": "In our tests without moments, this calculation in HSE06 put 15 measured lines of elements past Ti too low by 0.4 to 2.8 eV, so only differences between one element's crystals should be set against measurements."}, "notes": ["The hole leaves the supercell charged. The DFT code adds 0.13 eV for its periodic images, with the electrons' permittivity of 20.2 that it gives in r²SCAN.", "Counted from the valence band's top, an energy tells as much of that top as of the atom's charge, and a spectrum that is counted from the Fermi level would lie higher.", "If the valence band's top is mainly of the p states of Sb, spin–orbit coupling would raise it, and the energy with it, by tenths of an eV.", "The energies are the calculation's own, with no measured line to set their scale. In the supercell, the DFT code's search for a lower state of the electrons was off. Satellites, vibrations and surfaces are left out."], "caution": "The crystal's structure or ground state is in some doubt; see the notes after the results.", "values": {"binding_energy_from_the_valence_band_top_eV": 524.81, "counted_from": "the valence band's top"}, "structure": {"cell": {"a": 6.162}, "sites": [["Nb", "4a", 0, 0, 0], ["Ru", "4c", 0.25, 0.25, 0.25], ["Sb", "4b", 0.5, 0.5, 0.5]], "relaxed_in": "r²SCAN", "starting_structure": "a calculated one from the Materials Project"}, "ground_state": {"method": "r²SCAN", "program": "dft", "energy_above_hull_meV_per_atom": 0, "magnetic_order": "none"}, "notes_on_the_results": {"notes": ["The same calculation in plain r²SCAN gives 527.59 eV. Part of that difference is the core's own, and alike in all of the element's crystals.", "The remaining notes are on the crystal's structure and ground state.", "Without spin–orbit coupling, a narrow gap in r²SCAN of a compound of Sb, Te, Hg or Tl can be too wide as well as too narrow."]}, "run_times": {"this_property": ["HSE06 single point (3 atoms, 128 k-points): 6 s on 16 vCPUs (AMD EPYC).", "r²SCAN DFPT permittivity and Born charges with their ground state (3 atoms, 8×8×8 k-mesh, further k-points of its own for the field's response): 17 s on 4 vCPUs (AMD EPYC).", "pydefect, image-charge correction: 2 s on 4 vCPUs (AMD EPYC).", "HSE06 ΔSCF core-level binding energy from a ground state and a spin-polarised core-hole run (24 atoms, 16 k-points): 3.8 min on 16 vCPUs (AMD EPYC).", "r²SCAN single point (3 atoms, 128 k-points): 3 s on 4 vCPUs (AMD EPYC).", "r²SCAN ΔSCF core-level binding energy from a ground state and a spin-polarised core-hole run (24 atoms, 16 k-points): 21 s on 16 vCPUs (AMD EPYC).", "Together these used 69 vCPU-minutes."]}}